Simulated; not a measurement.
{"formula": "As2S3", "space_group": "P2_1/c", "property": "point defect", "of": {"defect": "interstitial H"}, "method": {"name": "HSE06 supercell at one k-point, with the atoms held where r²SCAN+rVV10 left them after a search in PBEsol, and corrected for its size", "program": "VASP 6.6.1, with our DFT code for the band gap and the permittivities, and pydefect 0.10.1 for the correction", "known_error": "Hydrogen's levels were 0.09 eV from measured ones on average in eight semiconductors."}, "notes": ["Charges from +1 to −1 were calculated, in a supercell of 60 atoms whose images lie 9.6 Å apart. There, at one mean-value k-point, away from Γ, VASP relaxed eleven defect structures with PBEsol, and then, with r²SCAN+rVV10, the best at each charge that the defect held. A relaxation stops, often at its first step in the second functional, once it is predicted to gain under 4 meV more in the first or 8 meV in the second, and that gain is counted. One that runs out of steps may have up to 50 meV left. The size correction (after Kumagai and Oba) uses a static permittivity of 5.7 to 12.7 by axis.", "Only its likeliest places were calculated, so a lower one may have been missed. Only the nearest neighbours are listed, so longer bonds may be left out.", "The remaining notes are on the crystal's structure and ground state.", "The gap in r²SCAN+rVV10 is typically 20 to 30% too narrow, by our tests."], "caution": "Some of these results are doubtful; see the notes after them.", "values": {"host_band_gap_eV": 2.72, "stable_charges": [1, -1], "transition_levels": [{"charges": "+1/-1", "above_valence_band_eV": 1.76, "below_conduction_band_eV": 0.96}]}, "structure": {"cell": {"a": 4.28, "b": 9.634, "c": 12.196, "beta": 110.07}, "sites": [["As", "4e", 0.0992, 0.3075, 0.2342], ["As", "4e", 0.3762, 0.179, 0.0129], ["S", "4e", 0.0569, 0.7061, 0.1224], ["S", "4e", 0.1672, 0.1028, 0.1517], ["S", "4e", 0.3865, 0.6222, 0.9007]], "relaxed_in": "r²SCAN+rVV10", "starting_structure": "a measured one from the Crystallography Open Database"}, "ground_state": {"method": "r²SCAN+rVV10", "program": "our DFT code", "energy_above_hull_meV_per_atom": 0, "magnetic_order": "none"}, "notes_on_the_results": {"notes": ["VASP then ran HSE06 on three of the defect's structures and on the perfect cell, with the atoms held. Those are the states that were stable in r²SCAN or might become so, and the hybrid hasn't tested any other charge. The valence-band top is the perfect cell's highest level, moved by r²SCAN's step from its k-point to the true top, and the gap of 2.7 eV is HSE06's by our DFT code.", "As the Fermi level rises through the gap, the defect's charge goes from +1 to −1. (+1/−1) lies 1.76 eV above the valence-band top and 0.96 eV below the conduction-band bottom. It takes more than one electron at once (negative U), and there the charge 0 lies 0.43 eV higher.", "Counting from the valence-band top, the study from r²SCAN+rVV10's energies, in the same gap, has (+1/−1) at 1.69 eV.", "At a charge of +1, it has 1 S at 1.37 Å. At a charge of −1, it has 1 As at 1.57 Å, and one S atom has moved 0.8 Å away from it.", "HSE06 often makes so wide a gap too narrow, by a few tenths of an eV or, in the widest, by over 2 eV, so levels may lie further from one edge or both than is given, and one just inside the true gap may be missed."]}, "run_times": {"this_property": ["Our DFT code, r²SCAN single point (20 atoms, 20 k-points): 9 s on 4 vCPUs (AMD EPYC).", "Our DFT code, r²SCAN single point (20 atoms, 84 k-points): 10 s on 16 vCPUs (AMD EPYC).", "Our DFT code, r²SCAN single point with band energies, 4 runs (20 atoms): from 6 s (20 k-points, bands at 37 k-points) to 14 s (20 k-points, bands at 72 k-points) on 16 vCPUs (AMD EPYC), summing to 38 s.", "Our DFT code, HSE06 single point with band energies (20 atoms, 24 k-points, bands at 1 k-point): 3.0 min on 16 vCPUs (AMD EPYC).", "Our DFT code, r²SCAN DFPT Γ-point phonons, permittivity and Born charges with their ground state (20 atoms, 45 k-points, 45-point k-mesh for the density and further k-points of its own for the field's response): 2.1 min on 16 vCPUs (AMD EPYC).", "pydefect, finite-size charge corrections, 20 runs: 2 to 6 s each on 4 vCPUs, summing to 58 s.", "Its runs, timed or not, include those on the perfect crystal, and the semilocal search for the defect's structures."]}}